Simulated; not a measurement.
{"formula": "GdSiI", "space_group": "P-3m1", "property": "band gap", "method": {"name": "HSE06, without phonons or spin–orbit coupling", "program": "dft", "known_error": "In our tests HSE06 left no gap in two magnets that are measured to have one of about 1 eV or more."}, "notes": ["The calculation keeps the crystal's symmetry, so it could miss a gap that needs orbitals or charges to order, or atoms to pair.", "The remaining notes are on the crystal's structure and ground state.", "Without a U, r²SCAN+rVV10 can turn an insulating oxide or halide with moments into a metal."], "caution": "The crystal's structure or ground state is in some doubt; see the notes after the results.", "structure": {"cell": {"a": 4.108, "c": 11.402}, "sites": [["Gd", "2c", 0, 0, 0.1675], ["Si", "2d", "1/3", "2/3", 0.0077], ["I", "2d", "1/3", "2/3", 0.6513]], "relaxed_in": "r²SCAN+rVV10", "starting_structure": "a calculated one, made by putting other elements into a structure from the Materials Project or the Crystallography Open Database and relaxing it with the learned potential PET-OMat"}, "values": {"band_gap_eV": 0.0}, "ground_state": {"method": "r²SCAN+rVV10", "program": "dft", "energy_above_hull_meV_per_atom": 0, "band_gap_eV": 0.0, "band_gap_with_spin_orbit_eV": 0.0, "magnetic_order": "antiferromagnetic"}, "notes_on_the_results": {"notes": ["The remaining notes are on the crystal's structure and ground state.", "r²SCAN+rVV10 can choose the wrong magnetic order in a metal."]}, "run_times": {"this_property": ["HSE06 single point with band energies, 2 runs (6 atoms, 144 k-points, bands at 7 k-points, spin-polarised): 1.8 to 1.9 min each on 16 vCPUs (Intel Xeon).", "PBEsol+U single point, 2 runs (6 atoms, 36 k-points, spin-polarised): 5 to 13 s each on 4 vCPUs (Intel Xeon).", "PBEsol+U search for the lowest filling of the orbitals (6 atoms, 36 k-points, spin-polarised, light settings): 9 s on 4 vCPUs (Intel Xeon).", "Together these used 60 vCPU-minutes."]}}